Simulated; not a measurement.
{"material": "amorphous SiO₂/largely crystalline HfO₂ with an oxide layer of 75% B and 25% In", "family": "dipole layers between amorphous silica and largely crystalline hafnia", "design": {"dopant": "B", "codopant": "In", "share": 25}, "added_cations_1e14_per_cm2": {"B": 5.44, "In": 1.81}, "method": "Learned potentials made this structure. NEP89 quenched the two films, and PET-MAD relaxed them, and then, with every mass set to 25 u, melted the middle of the stack at 5000 K, held it at 3200 K for 4.5 ps, cooled it to 1400 K in 9 ps and then to 100 K, and relaxed it. r²SCAN at 500 eV (PAW, Γ point, dipole correction) then relaxed it for up to 12 steps, towards 0.12 eV/Å. Atoms tagged 0 stayed where the potentials put them, and those tagged 2 moved as one body. The undoped stacks' and crystalline oxides' values were calculated beforehand in the DFT code, with the same PAW files. A threshold shift is the vacuum step of a blank, which is the same stack with a layer of HfO₂, less this stack's.", "check_against_measurements": "This method missed its check: for six elements, differences between mean shifts were 0.32 V off, where 0.25 was allowed and predicting no change gives 0.44. That supports a large change's direction, and not its size. The other quantities are unchecked. No measured shift was compared for B. No measured shift was compared for In.", "limits": "There is no silicon channel, gate metal or fixed charge, and the layer was put at the interface by hand. The potentials have no explicit long-range electrostatics. PET-MAD's energies favour large dipoles more than r²SCAN's do, so it probably exaggerates differences between layers. The slab's free faces can set its gap. The melt's height is fixed by an assumed volume for each oxide, which the added thickness mostly repeats.", "note": "This is one small glass. Its step scatters from glass to glass by 0.6 to 1.2 V, depending on the layer, so only the mean of many is a prediction. A state's shares are as the DFT code divides it among the atoms, and another division would give other shares.", "zero_of_the_shifts": "The blank only adds HfO₂ to HfO₂, which should shift nothing, yet its vacuum step lies 0.26 ± 0.05 V from that of the stack with no layer, for an unknown cause. So the zero of these shifts is unsure by about that much, and those from the blank were mostly more negative than the measured ones. This layer's mean shift is negative from the blank and positive from the stack with no layer, so the calculation doesn't show which way it moves a threshold.", "threshold_shift_of_all_cells_V": {"mean": -0.153, "standard_error": 0.076, "cells": 126, "mean_from_the_stack_with_no_layer": 0.111}, "r2SCAN": {"vacuum_step_hafnia_less_silica_eV": -0.721, "slab_gap_eV": 2.472, "highest_filled_state_shares": {"O": 0.94, "Si": 0.0, "Hf": 0.06, "B": 0.0, "In": 0.0}, "lowest_empty_state_shares": {"O": 0.5, "Si": 0.03, "Hf": 0.03, "B": 0.01, "In": 0.42}, "threshold_shift_V": -0.37, "largest_force_left_eV_per_angstrom": 0.116, "dopants": {"B": {"effective_coordination_number": 2.95, "oxygen_bond_angstrom": 1.371, "share_of_its_oxygens_on_Si": 0.0, "share_of_its_oxygens_on_Hf": 0.94}, "In": {"effective_coordination_number": 4.21, "oxygen_bond_angstrom": 2.114, "share_of_its_oxygens_on_Si": 0.43, "share_of_its_oxygens_on_Hf": 0.43}}, "Si_O_Si_bridges": 45, "oxygens_on_one_Si": 6, "O_O_bonds": 0}, "structure_from_the_learned_potentials": {"cell_angstrom": [10.5, 10.5, 29.0], "elements": "O O O Si O O Si Si O O O O O O Si O O Si Si O O O Si O O Si Si Si Si O O O Si Si O O O O O O O O O Si O Si O O O O O O Si Si Si O Si O Si O Si O O Si O Si Si O O O O O O O Hf Hf O O O Hf O O O Hf O Hf Hf O O O O Hf O Hf O O Hf O Hf O Hf O O Hf O Hf O O O O O O Hf O O O O Hf Hf Hf O O O O O Hf O Hf O O O Hf Hf Hf O O Hf O Hf O O O O O B O In O O In O B B O O B O O B B O O O O", "tags": "01010100010011000111100111110000001010000111001100110011100000001111001121211112211112222111111121111222212212222111221122211112121121122122112111111111111111111111", "positions_angstrom": [[1.491, 1.993, 8.846], [2.322, 3.949, 10.319], [9.067, 2.102, 5.341], [5.153, 9.263, 11.794], [9.126, 8.83, 7.498], [1.515, 6.03, 11.399], [10.117, 4.784, 8.222], [3.852, 3.66, 6.51], [1.049, 8.034, 7.565], [5.005, 8.567, 10.316], [8.272, 7.332, 5.498], [5.706, 0.946, 8.068], [7.186, 2.145, 9.802], [0.156, 10.176, 8.999], [5.2, 6.271, 7.124], [8.322, 10.027, 5.303], [3.523, 3.583, 8.07], [0.73, 0.919, 9.79], [1.466, 2.762, 13.196], [0.605, 3.829, 12.277], [8.249, 8.395, 11.582], [2.605, 4.09, 5.597], [10.39, 8.672, 8.501], [1.781, 0.278, 10.834], [9.414, 6.126, 11.889], [9.626, 1.681, 12.206], [7.833, 9.909, 11.296], [0.99, 4.636, 10.898], [1.323, 4.971, 5.972], [8.034, 4.657, 5.694], [4.728, 7.453, 6.118], [4.507, 6.543, 8.572], [7.152, 0.854, 8.819], [3.943, 8.838, 6.414], [2.528, 7.91, 10.066], [4.949, 4.838, 6.42], [10.281, 4.632, 9.814], [9.481, 3.463, 7.518], [6.614, 1.457, 5.622], [8.233, 0.871, 7.6], [0.058, 4.29, 5.232], [7.689, 10.097, 9.696], [2.733, 2.087, 12.478], [3.929, 7.94, 9.253], [1.112, 4.947, 7.6], [1.286, 8.006, 5.952], [10.184, 1.785, 10.679], [3.799, 1.817, 10.142], [4.82, 10.1, 5.987], [6.773, 6.34, 7.385], [8.592, 2.88, 12.599], [9.954, 7.652, 9.683], [9.26, 3.594, 5.901], [5.319, 1.043, 6.477], [2.819, 2.835, 9.282], [2.854, 7.749, 12.691], [3.117, 0.978, 11.382], [9.29, 6.03, 7.583], [9.034, 8.709, 5.874], [0.013, 8.662, 5.224], [8.076, 6.075, 6.501], [2.578, 8.879, 5.564], [1.52, 6.485, 5.475], [8.101, 0.973, 5.977], [6.38, 10.343, 11.838], [1.837, 7.586, 11.49], [9.61, 7.578, 11.283], [0.448, 8.336, 11.868], [3.565, 8.89, 7.993], [4.25, 2.17, 6.081], [3.945, 10.307, 12.054], [8.825, 0.299, 12.2], [6.848, 5.385, 23.069], [10.27, 5.574, 15.06], [4.136, 5.622, 23.169], [4.588, 10.204, 18.846], [1.147, 1.45, 17.784], [1.884, 4.046, 19.714], [0.944, 10.266, 19.598], [4.253, 1.72, 23.209], [8.16, 0.271, 23.211], [3.668, 2.556, 16.347], [6.853, 3.752, 19.795], [2.773, 3.546, 18.04], [8.487, 0.892, 17.881], [6.918, 7.313, 22.383], [1.354, 3.578, 21.6], [5.215, 7.335, 23.602], [10.434, 3.503, 23.188], [9.738, 3.649, 18.684], [5.0, 0.546, 17.03], [9.5, 4.276, 16.626], [2.079, 3.48, 14.46], [4.05, 7.456, 14.13], [8.263, 1.472, 20.83], [3.812, 1.822, 18.57], [9.511, 9.093, 23.004], [2.713, 6.814, 20.323], [4.659, 6.412, 19.445], [9.232, 6.093, 18.106], [0.373, 0.95, 15.975], [7.977, 8.071, 23.776], [8.264, 6.196, 21.238], [9.127, 5.122, 22.763], [5.644, 1.969, 21.776], [1.388, 6.377, 15.914], [2.667, 2.129, 22.127], [4.847, 5.41, 21.354], [4.12, 8.192, 18.656], [2.282, 5.035, 22.606], [2.931, 0.012, 23.368], [8.436, 9.026, 21.294], [6.338, 3.891, 21.621], [0.187, 7.371, 19.962], [3.26, 9.703, 20.769], [3.853, 9.098, 15.205], [10.21, 6.782, 23.249], [4.126, 8.949, 22.838], [4.039, 3.979, 14.772], [8.459, 7.502, 19.48], [4.584, 3.67, 23.683], [5.444, 0.03, 23.329], [7.972, 3.31, 22.667], [0.303, 1.599, 13.36], [2.492, 9.989, 17.962], [0.386, 5.492, 19.047], [4.071, 4.975, 18.229], [9.338, 1.814, 22.546], [7.912, 4.663, 15.22], [0.159, 0.365, 23.156], [1.455, 7.035, 17.806], [8.183, 2.455, 19.045], [6.78, 0.13, 21.703], [2.002, 8.382, 19.216], [8.492, 9.024, 18.272], [2.83, 7.363, 23.064], [1.64, 0.233, 21.635], [6.55, 6.94, 19.364], [1.246, 6.84, 21.857], [5.751, 8.784, 21.436], [0.37, 1.863, 21.115], [0.039, 5.126, 21.129], [0.788, 8.809, 21.972], [9.999, 2.67, 15.683], [5.722, 4.72, 12.909], [1.933, 0.066, 15.149], [6.743, 2.834, 11.582], [6.871, 4.885, 12.225], [9.725, 9.981, 16.489], [8.886, 4.939, 13.391], [3.232, 5.79, 15.338], [7.001, 3.99, 16.046], [4.242, 1.618, 17.212], [1.16, 4.597, 17.186], [6.157, 0.243, 19.736], [2.504, 9.34, 15.223], [5.709, 3.945, 15.77], [4.989, 5.587, 13.641], [1.512, 0.32, 18.466], [8.85, 10.125, 17.569], [1.732, 8.164, 15.183], [5.187, 3.41, 12.96], [7.62, 3.48, 17.151], [5.453, 8.219, 12.959]]}, "structure_after_r2SCAN": {"cell_angstrom": [10.5, 10.5, 29.0], "elements": "O O O Si O O Si Si O O O O O O Si O O Si Si O O O Si O O Si Si Si Si O O O Si Si O O O O O O O O O Si O Si O O O O O O Si Si Si O Si O Si O Si O O Si O Si Si O O O O O O O Hf Hf O O O Hf O O O Hf O Hf Hf O O O O Hf O Hf O O Hf O Hf O Hf O O Hf O Hf O O O O O O Hf O O O O Hf Hf Hf O O O O O Hf O Hf O O O Hf Hf Hf O O Hf O Hf O O O O O B O In O O In O B B O O B O O B B O O O O", "tags": "01010100010011000111100111110000001010000111001100110011100000001111001121211112211112222111111121111222212212222111221122211112121121122122112111111111111111111111", "positions_angstrom": [[1.491, 1.993, 8.846], [2.3, 3.959, 10.316], [9.067, 2.102, 5.341], [5.117, 9.245, 11.832], [9.126, 8.83, 7.498], [1.507, 6.008, 11.447], [10.117, 4.784, 8.222], [3.852, 3.66, 6.51], [1.049, 8.034, 7.565], [4.963, 8.552, 10.346], [8.272, 7.332, 5.498], [5.706, 0.946, 8.068], [7.168, 2.136, 9.819], [0.155, 10.177, 8.985], [5.2, 6.271, 7.124], [8.322, 10.027, 5.303], [3.523, 3.583, 8.07], [0.727, 0.915, 9.788], [1.399, 2.739, 13.192], [0.555, 3.804, 12.261], [8.211, 8.354, 11.55], [2.605, 4.09, 5.597], [10.39, 8.672, 8.501], [1.788, 0.264, 10.812], [9.39, 6.096, 11.89], [9.577, 1.655, 12.189], [7.806, 9.871, 11.28], [0.965, 4.633, 10.909], [1.323, 4.971, 5.972], [8.034, 4.657, 5.694], [4.728, 7.453, 6.118], [4.507, 6.543, 8.572], [7.152, 0.854, 8.819], [3.943, 8.838, 6.414], [2.5, 7.87, 10.057], [4.949, 4.838, 6.42], [10.273, 4.643, 9.811], [9.481, 3.463, 7.518], [6.614, 1.457, 5.622], [8.233, 0.871, 7.6], [0.058, 4.29, 5.232], [7.671, 10.083, 9.682], [2.676, 2.076, 12.483], [3.909, 7.932, 9.262], [1.112, 4.947, 7.6], [1.286, 8.006, 5.952], [10.171, 1.767, 10.675], [3.794, 1.842, 10.168], [4.82, 10.1, 5.987], [6.773, 6.34, 7.385], [8.531, 2.839, 12.583], [9.954, 7.648, 9.677], [9.26, 3.594, 5.901], [5.319, 1.043, 6.477], [2.811, 2.843, 9.29], [2.833, 7.779, 12.684], [3.101, 0.978, 11.392], [9.29, 6.03, 7.583], [9.034, 8.709, 5.874], [0.013, 8.662, 5.224], [8.076, 6.075, 6.501], [2.578, 8.879, 5.564], [1.52, 6.485, 5.475], [8.101, 0.973, 5.977], [6.36, 10.306, 11.834], [1.812, 7.572, 11.495], [9.584, 7.549, 11.276], [0.417, 8.312, 11.864], [3.565, 8.89, 7.993], [4.25, 2.17, 6.081], [3.935, 10.322, 12.076], [8.813, 0.254, 12.171], [6.674, 5.428, 23.099], [10.135, 5.576, 15.077], [3.962, 5.665, 23.199], [4.409, 10.239, 18.915], [0.994, 1.488, 17.786], [1.719, 4.081, 19.74], [0.774, 10.311, 19.606], [4.078, 1.763, 23.238], [7.986, 0.314, 23.241], [3.516, 2.584, 16.385], [6.684, 3.776, 19.825], [2.607, 3.583, 18.078], [8.349, 0.899, 17.908], [6.743, 7.356, 22.413], [1.18, 3.621, 21.63], [5.04, 7.378, 23.632], [10.259, 3.546, 23.218], [9.573, 3.656, 18.713], [4.826, 0.575, 17.083], [9.36, 4.268, 16.645], [1.974, 3.45, 14.472], [3.972, 7.455, 14.169], [8.098, 1.509, 20.863], [3.628, 1.857, 18.621], [9.336, 9.136, 23.034], [2.541, 6.873, 20.357], [4.479, 6.455, 19.49], [9.06, 6.103, 18.13], [0.269, 0.961, 15.97], [7.802, 8.114, 23.806], [8.089, 6.238, 21.268], [8.952, 5.165, 22.793], [5.469, 2.012, 21.806], [1.264, 6.376, 15.927], [2.492, 2.172, 22.157], [4.672, 5.452, 21.384], [3.939, 8.225, 18.687], [2.108, 5.078, 22.636], [2.756, 0.054, 23.398], [8.261, 9.069, 21.324], [6.164, 3.934, 21.651], [0.005, 7.399, 19.979], [3.098, 9.777, 20.781], [3.777, 9.13, 15.188], [10.035, 6.825, 23.279], [3.951, 8.992, 22.868], [3.93, 3.975, 14.794], [8.291, 7.533, 19.501], [4.409, 3.713, 23.713], [5.27, 0.073, 23.359], [7.797, 3.352, 22.697], [0.24, 1.579, 13.354], [2.313, 10.015, 17.96], [0.203, 5.508, 19.079], [3.885, 5.033, 18.255], [9.163, 1.857, 22.576], [7.782, 4.606, 15.213], [-0.016, 0.408, 23.186], [1.275, 7.061, 17.807], [8.006, 2.462, 19.07], [6.606, 0.172, 21.733], [1.815, 8.409, 19.209], [8.342, 9.031, 18.263], [2.655, 7.406, 23.094], [1.465, 0.276, 21.665], [6.369, 7.0, 19.424], [1.071, 6.883, 21.887], [5.576, 8.827, 21.465], [0.196, 1.904, 21.146], [-0.136, 5.163, 21.149], [0.613, 8.852, 22.002], [9.884, 2.676, 15.686], [5.651, 4.709, 12.947], [1.809, 0.048, 15.133], [6.664, 2.804, 11.605], [6.803, 4.861, 12.256], [9.637, 10.002, 16.531], [8.8, 4.929, 13.409], [3.11, 5.784, 15.333], [6.871, 3.958, 16.058], [4.071, 1.645, 17.264], [1.005, 4.618, 17.202], [5.997, 0.303, 19.752], [2.422, 9.344, 15.211], [5.576, 3.93, 15.805], [4.911, 5.578, 13.667], [1.346, 0.352, 18.475], [8.73, 10.142, 17.592], [1.691, 8.137, 15.167], [5.119, 3.393, 12.988], [7.48, 3.454, 17.165], [5.396, 8.208, 13.005]]}, "run_times": ["melt and quench of 2 cells with the learned potential PET-MAD, 64 runs (164 atoms): 2,029 to 5,369 s each on 4 vCPUs (AMD EPYC, Intel Xeon).", "r²SCAN relaxation, 127 runs (164 atoms): 110 to 740 s each on 16 vCPUs (AMD EPYC, Intel Xeon).", "HSE06 single point, 4 runs (164 atoms): 589 to 679 s each on 16 vCPUs (AMD EPYC)."]}